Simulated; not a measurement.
{"material": "amorphous Ni₅₄Pt₂₈Al₁₈", "nominal_atomic_percent": {"Al": 18.0, "Ni": 54.0, "Pt": 28.0}, "how_its_cells_were_made": "The learned potential PET-MAD-S 1.6 cooled 6 melts of about 100 atoms (starting temperature 1800 to 2200 K) at 19 to 200 K/ps, with its pressure corrected to DFT's, to 45% of their starting temperature, and then to 300 K in a few ps. VASP, in r²SCAN at one k-point, without spin, then relaxed each glass's atoms and volume at 0 K. So fast a quench leaves more disorder than a real glass has, and the composition may really crystallise or unmix.", "cell": "Number 2 of 6. One cell's values scatter about the glass's.", "atoms_in_the_cell": {"Al": 18, "Ni": 54, "Pt": 28}, "structure": {"method": "A learned potential's quench, relaxed in r²SCAN by VASP.", "cubic_cell_side_angstrom": 10.784, "positions_angstrom": {"Al": [[2.44, 7.56, 1.14], [1.02, 10.09, 1.06], [9.05, 9.26, 8.23], [1.96, 4.93, 4.69], [7.35, 8.78, 5.77], [4.92, 1.59, 3.86], [8.93, 4.91, 7.07], [9.28, 1.73, 4.14], [4.1, 3.14, 1.16], [10.46, 8.31, 4.58], [5.71, 4.08, 7.08], [6.18, 6.83, 10.31], [2.0, 1.27, 8.93], [0.32, 3.88, 0.74], [4.59, 0.07, 7.98], [8.57, 2.67, 9.27], [1.25, 5.52, 9.32], [9.32, 5.86, 2.37]], "Ni": [[2.33, 1.5, 0.86], [0.42, 10.24, 9.03], [9.93, 8.93, 10.56], [8.35, 7.32, 4.09], [9.6, 0.96, 7.99], [0.83, 0.81, 6.92], [6.53, 3.38, 2.49], [1.59, 8.76, 3.08], [6.14, 3.79, 4.77], [0.88, 6.51, 3.04], [6.1, 8.75, 8.0], [3.61, 9.21, 4.51], [8.41, 9.75, 3.53], [7.28, 0.6, 4.98], [4.78, 3.97, 9.43], [10.23, 5.83, 4.78], [3.88, 3.31, 5.34], [10.75, 10.47, 3.56], [6.81, 5.73, 2.99], [7.48, 8.9, 10.08], [3.1, 4.76, 7.72], [6.19, 2.19, 8.51], [4.03, 8.38, 9.06], [0.87, 1.64, 4.69], [8.45, 0.31, 9.98], [2.4, 7.12, 7.88], [9.34, 7.36, 6.44], [4.27, 1.64, 9.92], [7.09, 10.36, 1.12], [3.76, 9.26, 2.07], [1.85, 3.05, 6.39], [3.83, 2.5, 7.73], [4.13, 8.18, 6.59], [5.34, 10.04, 5.86], [10.34, 7.25, 8.81], [7.02, 4.56, 9.23], [5.62, 4.83, 0.71], [6.05, 0.1, 9.83], [10.0, 8.34, 2.2], [1.53, 8.26, 9.75], [0.15, 4.01, 3.24], [2.3, 5.08, 1.58], [7.25, 1.21, 2.72], [0.44, 8.7, 7.16], [8.64, 6.95, 0.06], [5.61, 1.75, 6.2], [5.29, 9.0, 0.24], [0.44, 1.71, 2.3], [1.43, 9.95, 5.35], [5.58, 7.58, 4.22], [10.4, 3.42, 5.66], [3.24, 6.99, 3.46], [2.47, 9.74, 7.69], [7.89, 4.79, 0.77]], "Pt": [[7.84, 6.92, 8.4], [7.26, 0.11, 7.51], [10.69, 1.6, 10.49], [0.16, 3.08, 8.2], [3.23, 0.85, 5.88], [4.81, 0.73, 1.46], [8.48, 4.21, 4.15], [7.99, 2.65, 6.57], [1.83, 7.39, 5.44], [9.54, 4.94, 9.63], [3.05, 10.19, 10.37], [7.01, 6.11, 5.87], [2.47, 2.97, 3.14], [0.27, 6.52, 0.58], [2.39, 3.47, 10.02], [6.69, 2.42, 0.18], [9.44, 0.06, 1.49], [5.19, 6.31, 8.07], [9.01, 2.82, 1.78], [0.66, 5.45, 6.94], [4.47, 4.75, 3.08], [2.48, 0.32, 3.16], [4.22, 5.82, 5.58], [3.49, 6.12, 10.19], [7.4, 8.0, 1.87], [9.5, 10.3, 5.85], [5.87, 9.92, 3.4], [4.92, 7.02, 1.69]]}}, "density": {"method": "The volume that VASP's r²SCAN gave after the learned potential's quench.", "known_error": "Against 31 measured amorphous metals it was 3% high on average, and its root-mean-square error in a change was 9%.", "g_per_cm3": 12.1}, "resistivity": {"method": "Calculated by the Kubo–Greenwood formula, in r²SCAN without spin, by our plane-wave PAW DFT code, at 500 eV on a shifted 3×3×3 mesh. The formula's delta function is broadened to a half-width of 0.1 eV at 1/e of its height. The conductivity is averaged over the axes. The structure is VASP's relaxed one, with no thermal motion, so the temperature enters only by the Fermi function. Spin–orbit coupling, localisation beyond the cell, and a real sample's impurities, voids and surfaces are left out.", "known_error": "It narrowly missed our bar on 93 measured amorphous metals with under 40% of Mn, Fe and Co. It was about 10% low on average, and the root-mean-square error of the logarithm was 26% (32% among films), against 53% for one constant. By a split made afterwards, the 71 that are based on transition metals give 21% against 28%, with 83% of clearly different pairs in the right order, where our bar is 85%. All ten that measure over 300 µΩ cm came out at 0.4 to 0.7 of that. Only one of the 93 held nitrogen, and none was a boride or phosphide of an early transition metal.", "cautions": ["Some of these results are doubtful; see the notes after them."], "at_300_k_microohm_cm": 90.3, "at_other_broadenings_microohm_cm": {"0.05 eV": 86.9, "0.2 eV": 102.0, "0.4 eV": 117.0}, "notes_on_the_results": {"cautions": ["Among the 16 checked alloys that were calculated at under 100 µΩ cm, one constant did nearly as well as this method (27% against 24%), and so good a conductor can need a larger cell."]}}, "density_of_states": {"method": "Our sums over the same levels, in r²SCAN without spin, by our plane-wave PAW DFT code, each broadened by exp(−x²/s²) with s = 0.15 eV, and counting both spins.", "known_error": "It wasn't checked against measurements. A measured Sommerfeld coefficient is larger than the bare one, by the electrons' coupling to vibrations and spins.", "at_the_fermi_level_per_ev_and_atom": 1.2}, "run_times": ["r²SCAN ground state and Kubo–Greenwood sums in our DFT code (100 atoms): 214 s on 16 vCPUs (AMD EPYC)."]}